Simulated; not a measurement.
{"formula": "RbCoOsP2", "space_group": "I-4m2", "property": "Mössbauer parameters", "of": {"nucleus": "189Os"}, "method": {"name": "r²SCAN", "program": "dft", "known_error": "These runs use's own PAW data, which differ from the ground state's."}, "notes": ["The parameters are for atoms at rest. Velocities are for the γ ray of 36.2 keV. The coupling is eQVzz, for the ground level's tabulated quadrupole moment Q of +860 mb (Stone, IAEA, INDC(NDS)-0833, 2021).", "The isomer shift is against a source of ¹⁸⁹Ir, from the density at the nucleus by a straight line that is fitted to the measured shifts of 5 sites. So few sites, none of them in an alloy, make the known error itself unsure, and three of them are complex ions, which we calculated in salts of our own choice. We haven't compared this nucleus's calculated couplings with measured ones.", "Spin–orbit coupling is left out, which can move the gradients at and beside Os. In our tests it moved some heavy elements' by next to nothing, and Bi's in Bi₂Se₃ by over half."], "values": {"sites": {"Os": {"isomer_shift_mm_per_s": -0.27, "quadrupole_coupling_mm_per_s": 13.06, "Vzz_1e21_V_per_m2": 18.3, "asymmetry": 0, "Vzz_axis": "along c"}}}, "structure": {"cell": {"a": 3.816, "c": 13.883}, "sites": [["Rb", "2a", 0, 0, 0], ["Co", "2c", 0, 0.5, 0.25], ["Os", "2d", 0, 0.5, 0.75], ["P", "4e", 0, 0, 0.3384]], "relaxed_in": "r²SCAN", "starting_structure": "a calculated one from the Open Quantum Materials Database"}, "ground_state": {"method": "r²SCAN", "program": "dft", "energy_above_hull_meV_per_atom": 0, "magnetic_order": "none"}, "notes_on_the_results": {"notes": ["By Löwdin's projections in the DFT code, Os's d orbitals hold 7.21 electrons, and dxy + dx²−y² − (dxz + dyz)/2 − dz² is −0.29, with z along the axis of Vzz. These counts move charge from anions to cations, so they compare only between sites with like neighbours, and to about 0.03 electron. A positive imbalance makes Vzz more positive, but uneven p orbitals, which aren't counted, often outweigh it."]}, "run_times": {"this_property": ["r²SCAN single point with electric field gradients (5 atoms, 3,888 k-points): 92 s on 4 vCPUs (Intel Xeon).", "r²SCAN single point with electric field gradients on a coarser k-mesh as a check (5 atoms, 1,944 k-points): 44 s on 4 vCPUs (Intel Xeon).", "r²SCAN single point (5 atoms, 972 k-points): 25 s on 4 vCPUs (Intel Xeon).", "Together these used 11 vCPU-minutes."]}}